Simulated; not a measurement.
{"formula": "InAsS4", "space_group": "I-4", "property": "point defect", "of": {"defect": "S vacancy"}, "method": {"name": "DD-RSH-CAM supercell at one k-point, with the atoms held where r²SCAN+rVV10 left them after a search in PBEsol, and corrected for its size", "program": "VASP 6.6.1, with our DFT code for the band gap and the permittivities, and pydefect 0.10.1 for the correction", "known_error": "Seven anion vacancies' levels were 0.2 eV from measured ones on average."}, "notes": ["Charges from +2 to −2 were calculated, in a supercell of 48 atoms whose images lie 11.4 Å apart. There, at one mean-value k-point, away from Γ, VASP relaxed 14 defect structures with PBEsol, and then, with r²SCAN+rVV10, the best at each charge that the defect held. A relaxation stops, often at its first step in the second functional, once it is predicted to gain under 4 meV more in the first or 8 meV in the second, and that gain is counted. One that runs out of steps may have up to 50 meV left. The size correction (after Kumagai and Oba) uses a static permittivity of 8.3 to 10.5 by axis.", "Only the nearest neighbours are listed, so longer bonds may be left out.", "The remaining notes are on the crystal's structure and ground state.", "The gap in r²SCAN+rVV10 is typically 20 to 30% too narrow, by our tests."], "caution": "Some of these results are doubtful; see the notes after them.", "structure": {"cell": {"a": 5.703, "c": 9.33}, "sites": [["In", "2a", 0, 0, 0], ["As", "2c", 0, 0.5, 0.25], ["S", "8g", 0.2063, 0.2518, 0.3744]], "relaxed_in": "r²SCAN+rVV10", "starting_structure": "a calculated one from the Alexandria database"}, "values": {"host_band_gap_eV": 3.57, "stable_charges": [2, 1, 0, -1, -2], "transition_levels": [{"charges": "+2/+1", "above_valence_band_eV": 0.88, "below_conduction_band_eV": 2.69}, {"charges": "+1/0", "above_valence_band_eV": 1.02, "below_conduction_band_eV": 2.55}, {"charges": "0/-1", "above_valence_band_eV": 2.69, "below_conduction_band_eV": 0.88}, {"charges": "-1/-2", "above_valence_band_eV": 3.02, "below_conduction_band_eV": 0.55}]}, "ground_state": {"method": "r²SCAN+rVV10", "program": "our DFT code", "energy_above_hull_meV_per_atom": 84, "magnetic_order": "none"}, "notes_on_the_results": {"notes": ["VASP then ran DD-RSH-CAM on five of the defect's structures and on the perfect cell, with the atoms held. Those are the states that were stable in r²SCAN or might become so, and the hybrid hasn't tested any other charge. The valence-band top is the perfect cell's highest level, moved by r²SCAN's step from its k-point to the true top, and the gap of 3.6 eV is DD-RSH-CAM's by our DFT code. DD-RSH-CAM's share of exact exchange falls from 100% at short range to 18% at long range, which is the inverse of the crystal's electronic permittivity, and is half way between at 0.4 Å.", "As the Fermi level rises through the gap, the defect's charge goes from +2 to +1, then 0, then −1, then −2. (+2/+1) lies 0.88 eV above the valence-band top and 2.69 eV below the conduction-band bottom. (+1/0) lies 1.02 eV above the valence-band top and 2.55 eV below the conduction-band bottom. (0/−1) lies 2.69 eV above the valence-band top and 0.88 eV below the conduction-band bottom. (−1/−2) lies 3.02 eV above the valence-band top and 0.55 eV below the conduction-band bottom.", "Counting from the valence-band top, the study from r²SCAN+rVV10's energies, in HSE06's gap of 2.9 eV, has (+2/+1) at 0.64 eV; (+1/0) at 0.65 eV; (0/−1) at 2.13 eV; (−1/−2) at 2.51 eV. That puts (+2/+1) 2.30 eV, (+1/0) 2.29 eV, (0/−1) 0.81 eV and (−1/−2) 0.42 eV below HSE06's conduction-band bottom.", "At a charge of +2, one In atom nearby moves 1.4 Å away from the site, and then has 4 S at 2.45 to 2.70 Å. At a charge of +1, with one unpaired electron and 87% of the atoms' spin on one As and three S, one In atom nearby moves 1.3 Å away from the site, and then has 4 S at 2.41 to 2.73 Å. At a charge of 0, its nearest As (at first 2.18 Å away) moves about 0.3 Å inwards, and its nearest In (at first 2.49 Å away) moves about 0.15 Å inwards. At a charge of −1, with one unpaired electron and 46% of the atoms' spin on one In, its nearest As (at first 2.18 Å away) moves about 0.35 Å inwards, and its nearest In (at first 2.49 Å away) moves about 0.3 Å inwards. At a charge of −2, its nearest As (at first 2.18 Å away) moves about 0.25 Å inwards, and its nearest In (at first 2.49 Å away) moves about 0.55 Å inwards.", "The charge +1 is stable by only 0.07 eV, which is within this method's error, so it may not be stable at all."]}, "run_times": {"this_property": ["Our DFT code, r²SCAN DFPT permittivity and Born charges with their ground state (6 atoms, 5×5×5 k-mesh, further k-points of its own for the field's response): 16 s on 4 vCPUs (Intel Xeon 6975P-C).", "Our DFT code, RPA@r²SCAN dielectric matrix at one q-point with its ground state (6 atoms, 4 k-points, 633 empty bands, 150 eV screening cutoff): 10 s on 16 vCPUs (AMD EPYC).", "Our DFT code, DD-RSH-CAM single point (6 atoms, 4×4×4 k-mesh): 22 s on 16 vCPUs (AMD EPYC).", "Our DFT code, DD-RSH-CAM's screened stand-in single point with band energies (6 atoms, 4×4×4 k-mesh, bands at 2 k-points): 29 s on 16 vCPUs (AMD EPYC).", "Our DFT code, r²SCAN single point, 2 runs (6 atoms): 6 s (4×4×4 k-mesh) and 8 s (245 k-points) on 4 vCPUs.", "Our DFT code, r²SCAN single point with band energies, 2 runs (6 atoms, 4×4×4 k-mesh): 6 s (bands at 18 k-points) and 12 s (bands at 81 k-points) on 4 vCPUs (Intel Xeon 6975P-C).", "Our DFT code, HSE06 single point with band energies (6 atoms, 4×4×4 k-mesh, bands at 2 k-points): 19 s on 16 vCPUs (AMD EPYC).", "Our DFT code, r²SCAN single point with band energies (6 atoms, 5×5×5 k-mesh, bands at 4 k-points): 7 s on 4 vCPUs (AMD EPYC).", "Our DFT code, r²SCAN DFPT Γ-point phonons, permittivity and Born charges with their ground state (6 atoms, 5×5×5 k-mesh, further k-points of its own for the field's response): 26 s on 4 vCPUs (Intel Xeon 6975P-C).", "pydefect, finite-size charge corrections, 18 runs: 2 to 3 s each on 4 vCPUs, summing to 46 s.", "Its runs, timed or not, include those on the perfect crystal, and the semilocal search for the defect's structures."]}}